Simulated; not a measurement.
{"formula": "RbCoF4", "space_group": "P-1", "property": "magnetic ordering temperature, exchange couplings and magnons", "method": {"name": "r²SCAN+U (U = 2.3 eV on Co) fit to collinear orders' energies, with a classical Monte Carlo", "program": "The DFT code and UppASD 6.0.2", "known_error": "On oxides and fluorides with a U it was mostly too low, and came within a quarter of the measured ordering temperature for 7 of 9 in our first test but only 1 of 11 in a second, where it gave 0.1 to 2 times the measured one, and it was far too high for a ferromagnetic iodide."}, "notes": ["These values belong to the calculated collinear order, which may well not be the real one, and another order would have others.", "The couplings are from the energies of collinear orders, with the relaxed crystal held. 16 runs were made, in cells of up to 24 atoms. The k-meshes have 24 to 48 points.", "The model leaves out anisotropy, which can hold a collinear order against a small gain.", "The Curie–Weiss temperature is much rougher than an ordering temperature, and can have the wrong sign where couplings compete.", "A coupling's neighbours are the number of such pairs that an atom of its first site has, on average.", "With the same couplings, quantum spins S would have mean-field and Curie–Weiss temperatures (S + 1)/S times as large as these classical ones.", "With a U the couplings and magnons may still be too strong. Classical spins order too low, which can hide that in the temperature.", "The remaining notes are on the crystal's structure and ground state.", "In our tests on five chlorides and bromides, the gap in r²SCAN with a U was up to 1.5 eV too narrow. We have tested no fluoride, whose gap may be several eV too narrow.", "r²SCAN+U can choose the wrong magnetic order, or give one to a crystal that really has none."], "values": {"neel_temperature_K": null, "mean_field_temperature_K": null, "curie_weiss_temperature_K": -2.2, "model_keeps_the_order": false, "magnon_bandwidth_meV": null, "mean_spins_with_what_they_induce_μB": {"Co": 4.0}, "chief_couplings": [{"pair": "Co–Co", "distance_Å": 3.01, "neighbours": 1, "spins": "parallel", "J_meV": 5.09}, {"pair": "Co–Co", "distance_Å": 3.06, "neighbours": 1, "spins": "opposed", "J_meV": -5.02}, {"pair": "Co–Co", "distance_Å": 4.96, "neighbours": 2, "spins": "opposed", "J_meV": -0.05}, {"pair": "Co–Co", "distance_Å": 5.41, "neighbours": 1, "spins": "opposed", "J_meV": -0.41}, {"pair": "Co–Co", "distance_Å": 5.57, "neighbours": 1, "spins": "parallel", "J_meV": -0.12}]}, "structure": {"cell": {"a": 4.96, "b": 6.375, "c": 7.119, "alpha": 67.41, "beta": 68.62, "gamma": 87.91}, "sites": [["Rb", "2i", 0.2237, 0.325, 0.3464], ["Co", "2i", 0.317, 0.1082, 0.8674], ["F", "2i", 0.0084, 0.0441, 0.153], ["F", "2i", 0.2249, 0.4011, 0.7366], ["F", "2i", 0.4277, 0.7947, 0.0219], ["F", "2i", 0.4114, 0.8824, 0.3865]], "relaxed_in": "r²SCAN+U (U = 2.3 eV on Co)", "starting_structure": "a calculated one from the Alexandria database"}, "ground_state": {"method": "r²SCAN+U", "program": "dft", "energy_above_hull_meV_per_atom": 42, "magnetic_order": "antiferromagnetic"}, "notes_on_the_results": {"notes": ["They are fitted to E = −Σ J e·e over pairs of unit vectors, so a positive J favours parallel spins. There are 7 couplings, out to 6.4 Å, which take in those of longer bonds. Of the couplings, 2 are too small to tell from none, and taken as none. The fit misses the energies by 0.05 meV per spin, where those energies span 10 meV per spin.", "All of one atom's couplings add up to: Co +10.5 meV. In such a sum each counts as positive where it favours this order. In the model, parallel spins lie 5.5 meV per spin above this order, with the structure held.", "Cooled in UppASD, the model ends in another collinear order, 0.12 meV per spin below this order. That gain is 2.2% of the cooled state's energy. In that state the Co–Co pairs at 5.57 Å that are parallel in this order have a mean cosine of −1.00.", "In a classical Monte Carlo (UppASD) the cooled state orders at 12 K, against 41 K in mean field. Since that state isn't the collinear order that was calculated, neither of its temperatures is given as a value.", "The remaining notes are on the crystal's structure and ground state.", "The crystal lies 42 meV per atom above another structure of this formula, one built by analogy with a form of RbMnF₄, in space group Pbcm."]}, "run_times": {"this_property": ["r²SCAN+U single point, 14 runs (24 atoms, spin-polarised): from 9 s (30 k-points) to 29 s (36 k-points) on 16 vCPUs, summing to 4.5 min.", "r²SCAN+U single point, 2 runs (12 atoms, 48 k-points, spin-polarised): 41 to 52 s each on 4 vCPUs (Intel Xeon).", "UppASD, classical Heisenberg Monte Carlo temperature scan with the model's ground state (4 spins and 12 couplings per cell, supercells of some thousands of spins): 32 s on 16 vCPUs (AMD EPYC).", "Together these used 86 vCPU-minutes."]}}